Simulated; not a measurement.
{"formula": "RbNaPtP2", "space_group": "Cmcm", "property": "orbital make-up of the electronic states", "method": {"name": "r²SCAN, with Löwdin's projections of the states", "program": "our DFT code", "known_error": "In our tests on 61 crystals, our DFT code and VASP agreed within 0.05 eV on a centre and 1 point on a share nine times in ten, but another choice of orbitals often changes a share by 10 to 60% of itself, and typically moves a centre by 0.1 eV, or by 0.3 for an early metal's d and 0.7 for a metal's p."}, "notes": ["Our DFT code projects the states on free atoms' orbitals, made orthogonal by Löwdin's method, and our own script averages over energy, so counts and shares are approximate.", "A shell's centre is the mean energy of the middle 80% of its filled states, over all its element's atoms, and its marks are the means around their 10% and 90% points. Its count includes its share of the bonds, so a formally empty shell has one too.", "Energies are from the valence-band top, and states are counted down to −12 eV, or −17 for Rb 4p and P 3p. A shell may have gaps between its marks, so its centre is a mean and needn't be a level. Weight in a distant band can pull a mark far out, and the centre too.", "The shares of the highest filled and the lowest empty state are means over any states that are degenerate with them. Those within 0.3 eV can differ, since a flatter band nearby can outweigh that state.", "These states are calculated without spin–orbit coupling, which would split Pt 5d and Rb 4p."], "caution": "Some of these results are doubtful; see the notes after them.", "structure": {"cell": {"a": 6.456, "b": 12.278, "c": 6.067}, "sites": [["Rb", "4c", 0, 0.402, 0.25], ["Na", "4c", 0, 0.7908, 0.25], ["Pt", "4a", 0, 0, 0], ["P", "8g", 0.1689, 0.123, 0.25]], "relaxed_in": "r²SCAN", "starting_structure": "a calculated one, made by putting other elements into a structure from the Materials Project or the Crystallography Open Database and relaxing it with the learned potential PET-OMat"}, "values": {"filled_shells": {"Rb 4p": {"electrons_per_atom": 6.0, "centre_eV": -12.21, "lower_mark_eV": -12.4, "upper_mark_eV": -12.1}, "Pt 5d": {"electrons_per_atom": 9.0, "centre_eV": -3.23, "lower_mark_eV": -5.6, "upper_mark_eV": -1.3}, "P 3p": {"electrons_per_atom": 3.9, "centre_eV": -3.42, "lower_mark_eV": -7.3, "upper_mark_eV": -0.9}}, "shares_within_0.3_eV_of_the_valence_band_top_percent": {"Pt 5d": 72, "P 3p": 18, "the rest": 10}, "shares_within_0.3_eV_of_the_conduction_band_bottom_percent": {"P 3p": 6, "Pt 5d": 3, "the rest": 92}, "shares_of_the_highest_filled_state_percent": {"Pt 5d": 75, "P 3p": 16, "the rest": 9}, "shares_of_the_lowest_empty_state_percent": {"P 3p": 5, "the rest": 95}}, "ground_state": {"method": "r²SCAN", "program": "our DFT code", "energy_above_hull_meV_per_atom": 33, "magnetic_order": "none"}, "notes_on_the_results": {"notes": ["The highest energy at which Rb 4p holds most of the states is −11.92 eV, and the next band begins 2.35 eV above that.", "The rest of the states lies in shells that aren't named, such as most elements' outer s, or in no orbital, as between the atoms. At the conduction-band bottom it is so large that the named shells are a poor description. Most metals' empty p shells aren't projected on, so their neighbours' counts and shares take in part of that weight.", "The remaining notes are on the crystal's structure and ground state.", "At its size, the gap in r²SCAN is typically 20 to 40% too narrow, by our tests, and can be under half the real one."]}, "run_times": {"this_property": ["Our DFT code, r²SCAN single point with density of states (10 atoms, 5×5×5 k-mesh, 900-point k-mesh for the density of states): 10 s on 16 vCPUs (AMD EPYC)."]}}